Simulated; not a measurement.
{"material": "amorphous SiO₂/largely crystalline HfO₂ with an oxide layer of 75% Sc and 25% Ge", "family": "dipole layers between amorphous silica and largely crystalline hafnia", "design": {"dopant": "Ge", "codopant": "Sc", "share": 75}, "added_cations_1e14_per_cm2": {"Ge": 1.81, "Sc": 5.44}, "method": "Learned potentials made this structure. NEP89 quenched the two films, and PET-MAD relaxed them, and then, with every mass set to 25 u, melted the middle of the stack at 5000 K, held it at 3200 K for 4.5 ps, cooled it to 1400 K in 9 ps and then to 100 K, and relaxed it. r²SCAN at 500 eV (PAW, Γ point, dipole correction) then relaxed it for up to 12 steps, towards 0.12 eV/Å. Atoms tagged 0 stayed where the potentials put them, and those tagged 2 moved as one body. The undoped stacks' and crystalline oxides' values were calculated beforehand in the DFT code, with the same PAW files. A threshold shift is the vacuum step of a blank, which is the same stack with a layer of HfO₂, less this stack's.", "check_against_measurements": "This method missed its check: for six elements, differences between mean shifts were 0.32 V off, where 0.25 was allowed and predicting no change gives 0.44. That supports a large change's direction, and not its size. The other quantities are unchecked. No measured shift was compared for Ge. Measured with Sc alone, in other stacks: −0.05 V for a whole film of its oxide, with fixed charge taken out (Adachi et al., ECS Transactions 11(4), 157, 2007).", "limits": "There is no silicon channel, gate metal or fixed charge, and the layer was put at the interface by hand. The potentials have no explicit long-range electrostatics. PET-MAD's energies favour large dipoles more than r²SCAN's do, so it probably exaggerates differences between layers. The slab's free faces can set its gap. The melt's height is fixed by an assumed volume for each oxide, which the added thickness mostly repeats.", "note": "This is one small glass. Its step scatters from glass to glass by 0.6 to 1.2 V, depending on the layer, so only the mean of many is a prediction. A state's shares are as the DFT code divides it among the atoms, and another division would give other shares.", "zero_of_the_shifts": "The blank only adds HfO₂ to HfO₂, which should shift nothing, yet its vacuum step lies 0.26 ± 0.05 V from that of the stack with no layer, for an unknown cause. So the zero of these shifts is unsure by about that much, and those from the blank were mostly more negative than the measured ones. This layer's mean shift is negative from the blank and positive from the stack with no layer, so the calculation doesn't show which way it moves a threshold.", "threshold_shift_of_all_cells_V": {"mean": -0.05, "standard_error": 0.074, "cells": 128, "mean_from_the_stack_with_no_layer": 0.215}, "r2SCAN": {"vacuum_step_hafnia_less_silica_eV": 0.092, "slab_gap_eV": 3.739, "highest_filled_state_shares": {"O": 0.96, "Si": 0.0, "Hf": 0.04, "Sc": 0.0, "Ge": 0.0}, "lowest_empty_state_shares": {"O": 0.33, "Si": 0.03, "Hf": 0.11, "Sc": 0.5, "Ge": 0.03}, "threshold_shift_V": -1.914, "largest_force_left_eV_per_angstrom": 0.076, "dopants": {"Ge": {"effective_coordination_number": 4.36, "oxygen_bond_angstrom": 1.793, "share_of_its_oxygens_on_Si": 0.33, "share_of_its_oxygens_on_Hf": 0.44}, "Sc": {"effective_coordination_number": 4.67, "oxygen_bond_angstrom": 2.084, "share_of_its_oxygens_on_Si": 0.43, "share_of_its_oxygens_on_Hf": 0.57}}, "Si_O_Si_bridges": 43, "oxygens_on_one_Si": 11, "O_O_bonds": 0}, "structure_from_the_learned_potentials": {"cell_angstrom": [10.5, 10.5, 29.0], "elements": "O O Si O O O O O O Si Si Si Si O O Si O Si O O O Si Si O O Si O O Si O O O O Si O Si Si O O Si O O O O O O O O Si O O O Si O O O O Si Si Si Si O Si Si O O O O O Si O O Hf O O Hf O Hf Hf O O O Hf Hf O O Hf O Hf O Hf O O O Hf O Hf O O O O O Hf O O O O O O O O O O O O O O O O Hf O O Hf Hf O O O Hf O O Hf Hf O O O Hf O O Hf Hf O Hf Hf Hf O Sc O O O O O Sc O O Ge Sc O Sc O O O Ge O Sc Sc", "tags": "110010010100100011101110111010101001111001101001011001010110000100111010212121212121211122222212111112212222111211112111111211222211222212212122111111111111111111111", "positions_angstrom": [[9.341, 2.598, 13.345], [4.558, 8.518, 10.136], [0.344, 5.976, 6.362], [9.718, 9.804, 5.55], [3.538, 4.062, 10.366], [4.152, 6.838, 8.049], [7.251, 0.693, 5.434], [7.438, 6.171, 11.992], [0.529, 8.757, 7.669], [9.459, 9.462, 11.628], [0.458, 9.596, 9.041], [3.5, 6.407, 6.622], [4.894, 8.757, 14.527], [6.832, 5.11, 6.912], [0.654, 3.058, 8.093], [5.507, 4.121, 6.78], [6.969, 0.027, 9.888], [8.187, 7.131, 13.084], [8.012, 5.564, 9.351], [6.113, 8.684, 8.054], [1.704, 2.231, 10.422], [5.016, 3.609, 9.868], [7.55, 5.04, 10.829], [4.323, 5.068, 6.165], [4.702, 7.46, 15.488], [1.703, 8.487, 11.519], [3.711, 5.696, 13.752], [5.189, 3.599, 8.288], [0.486, 2.074, 9.389], [5.562, 2.706, 5.908], [3.476, 9.517, 14.984], [8.28, 10.356, 7.638], [9.348, 0.455, 12.276], [6.818, 10.139, 8.321], [4.544, 0.043, 5.518], [4.072, 2.686, 13.84], [2.585, 3.197, 11.335], [5.261, 0.04, 11.808], [9.625, 9.412, 10.014], [5.759, 1.071, 6.072], [3.595, 9.379, 7.669], [5.05, 8.329, 12.96], [5.274, 2.07, 10.25], [9.48, 6.137, 7.291], [3.422, 2.315, 12.381], [8.721, 3.647, 7.642], [3.735, 7.748, 5.66], [1.598, 8.861, 9.946], [0.486, 8.895, 6.035], [9.66, 2.08, 10.313], [9.641, 6.652, 13.515], [1.92, 6.02, 6.839], [4.563, 8.34, 8.473], [8.462, 3.875, 11.438], [1.916, 9.595, 5.59], [6.018, 4.577, 10.639], [0.292, 7.362, 5.465], [4.486, 9.146, 11.648], [6.21, 0.99, 10.946], [8.717, 0.44, 6.166], [3.476, 9.358, 6.04], [0.119, 4.393, 5.883], [10.071, 3.192, 6.877], [8.888, 2.257, 11.75], [9.642, 1.796, 6.165], [0.574, 0.648, 8.665], [1.931, 6.904, 11.805], [2.937, 9.366, 12.046], [1.603, 4.172, 12.24], [8.234, 5.179, 7.779], [8.269, 8.584, 12.283], [5.866, 0.78, 7.668], [6.659, 5.91, 22.039], [1.242, 5.483, 14.549], [4.91, 7.023, 21.748], [8.317, 9.824, 19.37], [6.658, 4.537, 23.511], [4.858, 9.88, 19.381], [1.411, 3.246, 23.139], [6.197, 2.019, 16.967], [3.161, 4.537, 23.51], [10.02, 0.279, 19.714], [8.41, 8.496, 23.135], [3.358, 8.534, 16.884], [1.412, 9.752, 21.552], [10.449, 3.495, 16.109], [1.428, 10.134, 19.147], [1.936, 10.17, 17.112], [3.159, 5.91, 22.036], [3.159, 9.787, 23.511], [10.16, 0.663, 22.035], [10.16, 4.54, 23.512], [3.16, 2.096, 23.566], [6.66, 7.346, 23.564], [1.673, 6.7, 18.725], [1.411, 4.501, 21.555], [2.685, 0.942, 15.641], [7.214, 4.282, 15.279], [6.818, 5.804, 19.979], [9.311, 8.929, 15.304], [8.354, 8.031, 18.556], [8.408, 4.501, 21.556], [8.41, 3.246, 23.138], [1.934, 4.63, 17.787], [10.16, 2.098, 23.563], [3.159, 7.346, 23.561], [4.91, 1.775, 21.748], [10.16, 7.349, 23.563], [3.242, 2.097, 17.142], [9.127, 6.582, 16.622], [1.657, 7.293, 16.559], [8.408, 9.751, 21.551], [4.81, 4.088, 18.619], [10.37, 5.62, 19.144], [3.11, 6.023, 19.966], [0.844, 1.152, 14.758], [8.409, 7.026, 21.747], [4.466, 1.335, 14.634], [4.882, 10.124, 17.3], [10.482, 3.784, 18.016], [3.67, 6.621, 17.625], [5.598, 8.119, 19.202], [6.37, 3.973, 17.159], [6.659, 0.66, 22.038], [5.416, 3.556, 13.564], [6.645, 0.322, 19.848], [10.159, 9.789, 23.504], [1.411, 8.496, 23.135], [4.909, 9.748, 21.554], [1.411, 1.778, 21.748], [8.32, 6.012, 18.699], [3.032, 2.918, 18.786], [4.911, 4.499, 21.553], [6.661, 2.096, 23.564], [6.66, 9.787, 23.51], [4.91, 8.494, 23.137], [3.203, 0.836, 19.782], [8.41, 1.777, 21.747], [3.159, 0.66, 22.039], [7.785, 8.07, 16.354], [1.409, 7.026, 21.746], [4.999, 6.187, 19.161], [10.159, 5.912, 22.039], [4.911, 3.245, 23.137], [0.366, 8.945, 12.296], [10.454, 7.076, 15.287], [0.612, 8.34, 19.092], [6.625, 6.136, 17.461], [3.074, 8.785, 18.953], [8.368, 4.043, 18.08], [2.723, 3.146, 14.715], [2.946, 5.367, 16.042], [6.235, 9.502, 15.153], [7.278, 1.752, 11.92], [2.153, 5.689, 13.032], [9.5, 0.334, 14.419], [7.212, 7.124, 14.427], [7.279, 2.771, 14.096], [7.632, 10.013, 17.321], [1.053, 2.378, 18.852], [4.776, 4.661, 16.019], [6.412, 0.412, 16.35], [7.734, 1.08, 15.068], [0.634, 3.254, 14.365], [5.66, 5.542, 14.505]]}, "structure_after_r2SCAN": {"cell_angstrom": [10.5, 10.5, 29.0], "elements": "O O Si O O O O O O Si Si Si Si O O Si O Si O O O Si Si O O Si O O Si O O O O Si O Si Si O O Si O O O O O O O O Si O O O Si O O O O Si Si Si Si O Si Si O O O O O Si O O Hf O O Hf O Hf Hf O O O Hf Hf O O Hf O Hf O Hf O O O Hf O Hf O O O O O Hf O O O O O O O O O O O O O O O O Hf O O Hf Hf O O O Hf O O Hf Hf O O O Hf O O Hf Hf O Hf Hf Hf O Sc O O O O O Sc O O Ge Sc O Sc O O O Ge O Sc Sc", "tags": "110010010100100011101110111010101001111001101001011001010110000100111010212121212121211122222212111112212222111211112111111211222211222212212122111111111111111111111", "positions_angstrom": [[9.432, 2.664, 13.235], [4.545, 8.519, 10.1], [0.344, 5.976, 6.362], [9.718, 9.804, 5.55], [3.503, 4.069, 10.264], [4.152, 6.838, 8.049], [7.251, 0.693, 5.434], [7.446, 6.218, 11.945], [0.529, 8.757, 7.669], [9.496, 9.5, 11.581], [0.458, 9.596, 9.041], [3.5, 6.407, 6.622], [5.036, 8.826, 14.354], [6.832, 5.11, 6.912], [0.654, 3.058, 8.093], [5.507, 4.121, 6.78], [6.974, 0.036, 9.878], [8.266, 7.18, 12.986], [8.035, 5.58, 9.337], [6.113, 8.684, 8.054], [1.699, 2.193, 10.411], [5.019, 3.67, 9.86], [7.509, 5.075, 10.8], [4.323, 5.068, 6.165], [4.858, 7.551, 15.33], [1.722, 8.512, 11.486], [3.765, 5.782, 13.576], [5.189, 3.599, 8.288], [0.485, 2.075, 9.378], [5.562, 2.706, 5.908], [3.62, 9.596, 14.762], [8.28, 10.356, 7.638], [9.445, 0.513, 12.161], [6.818, 10.139, 8.321], [4.544, 0.043, 5.518], [4.202, 2.795, 13.688], [2.587, 3.206, 11.264], [5.211, 0.089, 11.738], [9.626, 9.379, 9.972], [5.759, 1.071, 6.072], [3.595, 9.379, 7.669], [5.166, 8.315, 12.808], [5.383, 2.166, 10.269], [9.48, 6.137, 7.291], [3.482, 2.36, 12.278], [8.721, 3.647, 7.642], [3.735, 7.748, 5.66], [1.63, 8.917, 9.924], [0.486, 8.895, 6.035], [9.637, 2.158, 10.242], [9.726, 6.683, 13.341], [1.92, 6.02, 6.839], [4.563, 8.34, 8.473], [8.33, 3.852, 11.402], [1.916, 9.595, 5.59], [5.946, 4.749, 10.569], [0.292, 7.362, 5.465], [4.5, 9.165, 11.59], [6.236, 1.012, 10.945], [8.717, 0.44, 6.166], [3.476, 9.358, 6.04], [0.119, 4.393, 5.883], [10.071, 3.192, 6.877], [8.902, 2.266, 11.702], [9.642, 1.796, 6.165], [0.574, 0.648, 8.665], [1.913, 6.92, 11.683], [2.965, 9.353, 12.039], [1.612, 4.198, 12.138], [8.234, 5.179, 7.779], [8.295, 8.641, 12.212], [5.866, 0.78, 7.668], [6.799, 6.003, 21.701], [1.309, 5.521, 14.431], [5.05, 7.117, 21.41], [8.469, 9.941, 19.073], [6.798, 4.63, 23.173], [4.983, 10.013, 19.056], [1.552, 3.34, 22.801], [6.42, 2.192, 16.535], [3.301, 4.63, 23.172], [10.146, 0.433, 19.42], [8.55, 8.59, 22.797], [3.465, 8.585, 16.649], [1.553, 9.845, 21.214], [10.526, 3.472, 15.964], [1.541, 10.267, 18.878], [2.069, 10.274, 16.865], [3.299, 6.003, 21.699], [3.299, 9.88, 23.173], [10.3, 0.757, 21.697], [10.3, 4.633, 23.174], [3.3, 2.19, 23.228], [6.8, 7.439, 23.226], [1.743, 6.844, 18.481], [1.551, 4.594, 21.217], [2.869, 1.02, 15.461], [7.358, 4.431, 15.038], [6.892, 5.923, 19.665], [9.424, 8.962, 15.146], [8.434, 8.115, 18.376], [8.548, 4.595, 21.218], [8.55, 3.339, 22.801], [2.003, 4.712, 17.568], [10.3, 2.191, 23.225], [3.299, 7.439, 23.224], [5.05, 1.868, 21.411], [10.3, 7.442, 23.225], [3.398, 2.237, 16.925], [9.278, 6.654, 16.494], [1.729, 7.448, 16.352], [8.548, 9.844, 21.213], [4.941, 4.208, 18.328], [10.5, 5.731, 19.006], [3.223, 6.127, 19.66], [1.03, 1.22, 14.562], [8.549, 7.119, 21.41], [4.666, 1.454, 14.459], [4.969, 10.376, 17.004], [10.611, 3.844, 17.84], [3.719, 6.665, 17.345], [5.645, 8.241, 18.672], [6.545, 4.121, 16.919], [6.8, 0.754, 21.701], [5.524, 3.664, 13.348], [6.775, 0.417, 19.536], [10.299, 9.883, 23.167], [1.551, 8.59, 22.797], [5.05, 9.841, 21.216], [1.551, 1.871, 21.41], [8.491, 6.109, 18.52], [3.166, 3.04, 18.563], [5.051, 4.592, 21.215], [6.801, 2.189, 23.227], [6.8, 9.88, 23.172], [5.05, 8.587, 22.8], [3.359, 0.943, 19.477], [8.55, 1.87, 21.41], [3.3, 0.754, 21.701], [7.828, 8.087, 16.233], [1.55, 7.119, 21.409], [5.087, 6.3, 18.857], [10.299, 6.005, 21.701], [5.051, 3.338, 22.799], [0.4, 9.0, 12.271], [10.542, 7.17, 15.127], [0.671, 8.495, 18.794], [6.802, 6.266, 17.177], [3.166, 8.884, 18.697], [8.494, 4.151, 17.878], [2.866, 3.262, 14.57], [3.063, 5.353, 15.827], [6.368, 9.584, 14.918], [7.328, 1.684, 11.936], [2.189, 5.72, 12.909], [9.679, 0.329, 14.32], [7.319, 7.188, 14.322], [7.343, 2.806, 14.027], [7.72, 10.083, 17.091], [1.2, 2.418, 18.603], [4.926, 4.769, 15.772], [6.54, 0.501, 16.086], [7.934, 1.072, 14.872], [0.72, 3.276, 14.219], [5.775, 5.64, 14.248]]}, "run_times": ["melt and quench of 2 cells with the learned potential PET-MAD, 64 runs (165 atoms): 1,991 to 5,880 s each on 4 vCPUs (AMD EPYC, Intel Xeon).", "r²SCAN relaxation, 128 runs (165 atoms): 129 to 1,307 s each on 16 vCPUs (AMD EPYC, Intel Xeon).", "HSE06 single point, 4 runs (165 atoms): 437 to 1,139 s each on 16 vCPUs (AMD EPYC, Intel Xeon)."]}